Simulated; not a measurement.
{"formula": "NbVP", "space_group": "Pnma", "property": "shifts of the vibrations at Γ with pressure", "method": {"name": "harmonic modes at Γ, from force constants by perturbation theory in r²SCAN, in cells with 2% less and more volume, with the shape and atoms relaxed", "program": "The DFT code, with our own scripts for the modes and their slopes", "known_error": "In our only test on a metal, Sb, the slope was nearly twice the measured one, while in 14 insulators without moments, half of 62 measured slopes, all under 10 cm⁻¹ per GPa, were met within 0.4."}, "notes": ["A Grüneisen parameter is −d ln ν/d ln V, and a slope is that times the frequency over the bulk modulus, both at zero pressure and 0 K.", "In our tests, two codes' Grüneisen parameters differed by up to 0.15 for lines above 170 cm⁻¹, and mostly by up to 0.4 for those from 90 to 150, and none under 90 was compared. For a line near 90 cm⁻¹ that pressure softens fast, they were −5.9 and −4.4.", "In our tests on 20 non-magnetic metals in r²SCAN, 1.5 times the k-points along each axis changed the highest line's Grüneisen parameter by 3% or less in 18, and by 10 and 14% in the other two.", "The k-points can move a metal's low modes far: in our tests a denser mesh raised one by half in one metal, and made a large imaginary one real in another."], "caution": "Some of these results are doubtful; see the notes after them.", "values": {"highest_mode_slope_cm-1_per_GPa": 3.3, "highest_mode_gruneisen_parameter": 1.66, "least_gruneisen_parameter_of_modes_from_50_cm-1": 1.61, "modes": [{"frequency_cm-1": 137, "symmetry": "Ag", "allowed_in": "Raman", "gruneisen_parameter": 1.9, "slope_cm-1_per_GPa": 1.1, "kinetic_energy_and_motion": "Nb 81%, P 15%"}, {"frequency_cm-1": 149, "symmetry": "B1u", "allowed_in": "infrared", "gruneisen_parameter": 1.8, "slope_cm-1_per_GPa": 1.2, "kinetic_energy_and_motion": "Nb 69%, V 22%"}, {"frequency_cm-1": 154, "symmetry": "B3u", "allowed_in": "infrared", "gruneisen_parameter": 2.1, "slope_cm-1_per_GPa": 1.4, "kinetic_energy_and_motion": "Nb 93%"}, {"frequency_cm-1": 157, "symmetry": "B1g", "allowed_in": "Raman", "gruneisen_parameter": 1.7, "slope_cm-1_per_GPa": 1.2, "kinetic_energy_and_motion": "Nb 85%"}, {"frequency_cm-1": 157, "symmetry": "B2g", "allowed_in": "Raman", "gruneisen_parameter": 2.6, "slope_cm-1_per_GPa": 1.8, "kinetic_energy_and_motion": "Nb 95%"}, {"frequency_cm-1": 159, "symmetry": "Au", "allowed_in": "neither Raman nor infrared", "gruneisen_parameter": 2.4, "slope_cm-1_per_GPa": 1.7, "kinetic_energy_and_motion": "Nb 99%"}, {"frequency_cm-1": 160, "symmetry": "Ag", "allowed_in": "Raman", "gruneisen_parameter": 1.7, "slope_cm-1_per_GPa": 1.2, "kinetic_energy_and_motion": "Nb 79%"}, {"frequency_cm-1": 179, "symmetry": "B2g", "allowed_in": "Raman", "gruneisen_parameter": 2.36, "slope_cm-1_per_GPa": 1.9, "kinetic_energy_and_motion": "Nb 97%"}, {"frequency_cm-1": 185, "symmetry": "B3g", "allowed_in": "Raman", "gruneisen_parameter": 2.33, "slope_cm-1_per_GPa": 1.9, "kinetic_energy_and_motion": "Nb 100%"}, {"frequency_cm-1": 186, "symmetry": "Au", "allowed_in": "neither Raman nor infrared", "gruneisen_parameter": 1.74, "slope_cm-1_per_GPa": 1.4, "kinetic_energy_and_motion": "V 84%, P 15%"}, {"frequency_cm-1": 210, "symmetry": "B3u", "allowed_in": "infrared", "gruneisen_parameter": 1.8, "slope_cm-1_per_GPa": 1.7, "kinetic_energy_and_motion": "V 53%, Nb 35%"}, {"frequency_cm-1": 216, "symmetry": "B2u", "allowed_in": "infrared", "gruneisen_parameter": 2.15, "slope_cm-1_per_GPa": 2.1, "kinetic_energy_and_motion": "V 58%, Nb 40%"}, {"frequency_cm-1": 220, "symmetry": "B1u", "allowed_in": "infrared", "gruneisen_parameter": 2.0, "slope_cm-1_per_GPa": 1.9, "kinetic_energy_and_motion": "Nb 44%, V 41%"}, {"frequency_cm-1": 224, "symmetry": "B3g", "allowed_in": "Raman", "gruneisen_parameter": 1.81, "slope_cm-1_per_GPa": 1.8, "kinetic_energy_and_motion": "V 79%, P 21%"}, {"frequency_cm-1": 231, "symmetry": "B1g", "allowed_in": "Raman", "gruneisen_parameter": 1.7, "slope_cm-1_per_GPa": 1.7, "kinetic_energy_and_motion": "V 82%"}, {"frequency_cm-1": 243, "symmetry": "Ag", "allowed_in": "Raman", "gruneisen_parameter": 1.75, "slope_cm-1_per_GPa": 1.9, "kinetic_energy_and_motion": "V 50%, P 29%, Nb 21%"}, {"frequency_cm-1": 254, "symmetry": "B1u", "allowed_in": "infrared", "gruneisen_parameter": 1.71, "slope_cm-1_per_GPa": 1.9, "kinetic_energy_and_motion": "V 67%, Nb 28%"}, {"frequency_cm-1": 269, "symmetry": "Ag", "allowed_in": "Raman", "gruneisen_parameter": 1.84, "slope_cm-1_per_GPa": 2.2, "kinetic_energy_and_motion": "V 65%, P 22%"}, {"frequency_cm-1": 273, "symmetry": "B2g", "allowed_in": "Raman", "gruneisen_parameter": 1.69, "slope_cm-1_per_GPa": 2.0, "kinetic_energy_and_motion": "V 76%, P 22%"}, {"frequency_cm-1": 290, "symmetry": "B3u", "allowed_in": "infrared", "gruneisen_parameter": 1.77, "slope_cm-1_per_GPa": 2.3, "kinetic_energy_and_motion": "V 90%; stretches V–P"}, {"frequency_cm-1": 318, "symmetry": "B2g", "allowed_in": "Raman", "gruneisen_parameter": 1.67, "slope_cm-1_per_GPa": 2.4, "kinetic_energy_and_motion": "V 85%; stretches V–P"}, {"frequency_cm-1": 329, "symmetry": "B3u", "allowed_in": "infrared", "gruneisen_parameter": 2.01, "slope_cm-1_per_GPa": 2.9, "kinetic_energy_and_motion": "P 80%, Nb 15%"}, {"frequency_cm-1": 351, "symmetry": "B2g", "allowed_in": "Raman", "gruneisen_parameter": 1.89, "slope_cm-1_per_GPa": 2.9, "kinetic_energy_and_motion": "P 74%, V 22%; stretches V–P"}, {"frequency_cm-1": 358, "symmetry": "Ag", "allowed_in": "Raman", "gruneisen_parameter": 1.8, "slope_cm-1_per_GPa": 2.9, "kinetic_energy_and_motion": "P 61%, V 32%; stretches V–P"}, {"frequency_cm-1": 366, "symmetry": "B1u", "allowed_in": "infrared", "gruneisen_parameter": 1.62, "slope_cm-1_per_GPa": 2.6, "kinetic_energy_and_motion": "P 89%"}, {"frequency_cm-1": 387, "symmetry": "Au", "allowed_in": "neither Raman nor infrared", "gruneisen_parameter": 1.63, "slope_cm-1_per_GPa": 2.8, "kinetic_energy_and_motion": "P 85%, V 15%; stretches V–P"}, {"frequency_cm-1": 390, "symmetry": "B2g", "allowed_in": "Raman", "gruneisen_parameter": 1.61, "slope_cm-1_per_GPa": 2.8, "kinetic_energy_and_motion": "P 84%; stretches V–P"}, {"frequency_cm-1": 391, "symmetry": "B2u", "allowed_in": "infrared", "gruneisen_parameter": 1.63, "slope_cm-1_per_GPa": 2.8, "kinetic_energy_and_motion": "P 81%; stretches V–P"}, {"frequency_cm-1": 395, "symmetry": "B3g", "allowed_in": "Raman", "gruneisen_parameter": 1.64, "slope_cm-1_per_GPa": 2.9, "kinetic_energy_and_motion": "P 79%, V 21%; stretches V–P"}, {"frequency_cm-1": 402, "symmetry": "B1g", "allowed_in": "Raman", "gruneisen_parameter": 1.72, "slope_cm-1_per_GPa": 3.1, "kinetic_energy_and_motion": "P 74%, V 17%; stretches V–P"}, {"frequency_cm-1": 420, "symmetry": "B3u", "allowed_in": "infrared", "gruneisen_parameter": 1.61, "slope_cm-1_per_GPa": 3.0, "kinetic_energy_and_motion": "P 79%, V 21%; stretches V–P"}, {"frequency_cm-1": 444, "symmetry": "B1u", "allowed_in": "infrared", "gruneisen_parameter": 1.65, "slope_cm-1_per_GPa": 3.2, "kinetic_energy_and_motion": "P 66%, V 34%; stretches V–P"}, {"frequency_cm-1": 447, "symmetry": "Ag", "allowed_in": "Raman", "gruneisen_parameter": 1.66, "slope_cm-1_per_GPa": 3.3, "kinetic_energy_and_motion": "P 62%, V 38%; stretches V–P"}], "bulk_modulus_GPa": 226, "percent_change_of_axes_for_1_percent_of_volume": {"a": 0.3, "b": 0.36, "c": 0.33}}, "structure": {"cell": {"a": 6.39, "b": 3.403, "c": 7.693}, "sites": [["Nb", "4c", 0.039, 0.25, 0.1679], ["V", "4c", 0.1361, 0.25, 0.5573], ["P", "4c", 0.2604, 0.25, 0.8605]], "relaxed_in": "r²SCAN", "starting_structure": "a calculated one from the Materials Project"}, "ground_state": {"method": "r²SCAN", "program": "dft", "energy_above_hull_meV_per_atom": 0, "magnetic_order": "none"}, "notes_on_the_results": {"notes": ["If it's really a metal, free electrons largely hide the infrared lines.", "A separate calculation of its harmonic spectrum, by frozen waves, found no imaginary mode at its own wavevectors."]}, "run_times": {"this_property": ["r²SCAN relaxation in a fixed cell, 6 runs (12 atoms, 540 k-points): from 11 s (2 steps) to 23 s (4 steps) on 16 vCPUs (AMD EPYC), summing to 1.8 min.", "r²SCAN DFPT Γ-point phonons with their ground state, 3 runs (12 atoms, 540 k-points): 17 to 19 min each on 16 vCPUs (AMD EPYC), summing to 55 min.", "Together these used 15 vCPU-hours."]}}